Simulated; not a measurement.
{"material": "amorphous Si₂₂Sb₁₂Se₃₉Te₂₇", "nominal_atomic_percent": {"Sb": 12.0, "Se": 39.0, "Si": 22.0, "Te": 27.0}, "how_its_cells_were_made": "A learned potential (a NEP) cooled 6 melts of about 100 atoms (starting temperature 1200 K) at 0.7 K/ps, under 0.3 GPa, and another, PET-MAD, annealed them. VASP, in r²SCAN+rVV10 without spin, then relaxed each glass's atoms and volume at 0 K. The melts were cooled under a load, which was chosen to bring six trial glasses near their measured densities. So fast a quench leaves more disorder than a real glass has, and the composition may really crystallise or unmix.", "cell": "Number 4 of 6. One cell's values scatter about the glass's.", "atoms_in_the_cell": {"Sb": 12, "Se": 39, "Si": 22, "Te": 27}, "structure": {"method": "A learned potential's quench, last relaxed in r²SCAN+rVV10 by our DFT code.", "cubic_cell_side_angstrom": 14.99, "positions_angstrom": {"Sb": [[12.04, 12.77, 6.7], [12.97, 4.3, 2.96], [2.06, 1.61, 6.2], [6.32, 12.47, 5.2], [10.53, 14.67, 3.94], [1.79, 8.9, 10.42], [3.94, 11.69, 12.65], [6.42, 7.87, 4.03], [8.81, 0.13, 7.32], [0.15, 11.25, 13.51], [11.22, 10.74, 2.5], [8.82, 13.16, 14.11]], "Se": [[13.47, 1.45, 13.17], [1.74, 0.61, 3.82], [7.0, 5.09, 9.22], [5.59, 6.85, 1.77], [14.84, 8.71, 4.24], [14.41, 9.65, 0.52], [10.1, 3.22, 10.41], [4.1, 2.04, 10.17], [5.41, 7.91, 7.54], [7.24, 1.87, 8.37], [5.63, 9.7, 12.74], [9.05, 7.62, 7.53], [12.03, 7.07, 2.92], [3.07, 9.2, 0.34], [3.18, 8.18, 4.22], [13.61, 4.73, 0.29], [7.13, 10.14, 9.54], [12.0, 7.95, 13.73], [12.87, 5.76, 11.12], [0.73, 7.0, 13.07], [5.91, 13.15, 11.76], [7.72, 1.67, 0.75], [12.46, 6.99, 6.68], [10.59, 4.25, 13.78], [4.96, 1.07, 13.73], [6.92, 13.46, 8.1], [9.14, 6.61, 11.65], [1.75, 11.61, 3.34], [1.57, 14.56, 11.67], [11.24, 9.94, 5.06], [4.44, 2.93, 2.18], [4.72, 1.3, 5.59], [6.92, 3.74, 12.57], [1.53, 2.22, 14.65], [8.09, 10.71, 6.03], [3.53, 4.56, 7.31], [8.77, 8.14, 2.88], [9.1, 11.22, 12.4], [4.88, 14.45, 2.15]], "Si": [[3.67, 6.64, 8.26], [14.84, 11.0, 4.5], [3.01, 3.9, 9.46], [7.12, 6.39, 7.34], [7.19, 1.66, 13.51], [5.46, 1.3, 0.96], [10.28, 6.3, 6.14], [9.9, 6.37, 3.77], [14.28, 2.63, 14.95], [8.22, 11.57, 8.12], [12.69, 8.24, 4.78], [1.05, 8.11, 0.07], [3.5, 7.63, 1.98], [13.67, 7.61, 12.2], [8.66, 3.6, 8.69], [6.98, 11.14, 11.6], [9.05, 4.37, 12.1], [2.03, 1.03, 9.93], [3.95, 1.09, 3.49], [0.56, 0.49, 13.49], [3.54, 10.46, 4.22], [11.16, 6.15, 12.61]], "Te": [[0.64, 13.55, 0.13], [5.58, 10.9, 2.82], [11.0, 1.02, 1.5], [10.6, 11.82, 8.98], [8.1, 0.87, 4.7], [7.01, 5.23, 5.12], [12.62, 11.76, 12.46], [9.86, 4.16, 2.72], [3.72, 5.97, 10.71], [13.33, 12.5, 3.08], [13.69, 1.37, 2.16], [1.63, 6.04, 1.43], [0.57, 4.79, 4.42], [13.81, 1.14, 5.91], [10.18, 3.81, 6.69], [2.89, 11.43, 10.04], [14.6, 11.57, 6.95], [13.55, 3.98, 6.14], [11.62, 13.14, 14.69], [8.88, 0.32, 12.24], [1.67, 8.08, 7.75], [4.06, 11.31, 6.49], [0.62, 3.1, 9.71], [13.99, 9.46, 10.49], [12.74, 0.1, 8.23], [2.06, 14.42, 8.01], [9.07, 12.56, 2.84]]}}, "density": {"method": "The volume that VASP's r²SCAN+rVV10 gave after the learned potential's quench.", "known_error": "It was about 4% under the measured density in 32 chalcogenide glasses and films.", "g_per_cm3": 4.24}, "thermal_conductivity": {"method": "Calculated by the harmonic theory of Allen and Feldman, in r²SCAN+rVV10 without spin, by our plane-wave PAW DFT code. That relaxed the cell's atoms again at its volume, to 0.003 eV/Å, and found its force constants by perturbation theory, at 300 eV and Γ. They were interpolated to 4×4×4 wavevectors, with the long-ranged forces of the Born charges. A mode's diffusivity sums its couplings to the others by the heat flux, and we gave that sum's delta function a Gaussian's standard deviation of 0.39 meV, which is four spacings of the lower half of the modes. The modes have Bose–Einstein statistics, and the structure is frozen at every temperature. Anharmonicity, the long free paths of sound waves, any electrons' heat and a film's interfaces are left out.", "known_error": "It usually reads low, and it failed its check on changes. For about 35 chalcogenide glasses and films at room temperature, it gave a median of about 0.75 of the measured value, and 0.6 to 1.15 for eight in ten. Most bulk selenides read about 0.7, as did Ge₂Sb₂Te₅, the best-measured film, while one laboratory's films and two Te-rich glasses mostly read high. It followed the changes among bulk Ge–Ga–Se glasses, but among like tellurides it did worse than assuming none. Other temperatures are unchecked, and many such glasses soften or crystallise below 600 K.", "at_300_k_w_per_m_k": 0.13, "along_x_y_and_z_at_300_k_w_per_m_k": [0.153, 0.114, 0.123], "by_temperature_w_per_m_k": {"100 K": 0.116, "150 K": 0.123, "200 K": 0.126, "250 K": 0.129, "300 K": 0.13, "400 K": 0.131, "500 K": 0.132, "600 K": 0.133}}, "dielectric_response": {"method": "Perturbation theory in r²SCAN+rVV10 by our DFT code, on one shifted k-point, with the ions' part from the harmonic modes at Γ. One soft mode can dominate that part in a cell.", "known_error": "These weren't checked against measurements, and defect levels in a quenched cell's gap can inflate them. In 99 chalcogenide cells the electronic constant was a median 6% above that of a method in VASP, and the static one 9%.", "electronic_dielectric_constant": 7.29, "static_dielectric_constant": 11.4, "mean_born_charges_e": {"Sb": 2.45, "Se": -1.44, "Si": 2.32, "Te": -0.89}}, "run_times": ["r²SCAN+rVV10 relaxation, perturbation theory with a field and Allen–Feldman sums in our DFT code (100 atoms): 1,448 s on 16 vCPUs (Intel Xeon)."]}